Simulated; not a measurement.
{"material": "amorphous SiO₂/largely crystalline HfO₂ with an oxide layer of 50% B and 50% Y", "family": "dipole layers between amorphous silica and largely crystalline hafnia", "design": {"dopant": "B", "codopant": "Y", "share": 50}, "added_cations_1e14_per_cm2": {"B": 3.63, "Y": 3.63}, "method": "Learned potentials made this structure. NEP89 quenched the two films, and PET-MAD relaxed them, and then, with every mass set to 25 u, melted the middle of the stack at 5000 K, held it at 3200 K for 4.5 ps, cooled it to 1400 K in 9 ps and then to 100 K, and relaxed it. r²SCAN at 500 eV (PAW, Γ point, dipole correction) then relaxed it for up to 12 steps, towards 0.12 eV/Å. Atoms tagged 0 stayed where the potentials put them, and those tagged 2 moved as one body. The undoped stacks' and crystalline oxides' values were calculated beforehand in the DFT code, with the same PAW files. A threshold shift is the vacuum step of a blank, which is the same stack with a layer of HfO₂, less this stack's.", "check_against_measurements": "This method missed its check: for six elements, differences between mean shifts were 0.32 V off, where 0.25 was allowed and predicting no change gives 0.44. That supports a large change's direction, and not its size. The other quantities are unchecked. No measured shift was compared for B. Measured with Y alone, in other stacks: −0.14 V for 0.1 nm of its oxide, and −0.22 V for 0.7 nm (Zheng et al., IEEE Transactions on Electron Devices, 2022).", "limits": "There is no silicon channel, gate metal or fixed charge, and the layer was put at the interface by hand. The potentials have no explicit long-range electrostatics. PET-MAD's energies favour large dipoles more than r²SCAN's do, so it probably exaggerates differences between layers. The slab's free faces can set its gap. The melt's height is fixed by an assumed volume for each oxide, which the added thickness mostly repeats.", "note": "This is one small glass. Its step scatters from glass to glass by 0.6 to 1.2 V, depending on the layer, so only the mean of many is a prediction. A state's shares are as the DFT code divides it among the atoms, and another division would give other shares.", "zero_of_the_shifts": "The blank only adds HfO₂ to HfO₂, which should shift nothing, yet its vacuum step lies 0.26 ± 0.05 V from that of the stack with no layer, for an unknown cause. So the zero of these shifts is unsure by about that much, and those from the blank were mostly more negative than the measured ones. This layer's mean shift is negative from the blank and positive from the stack with no layer, so the calculation doesn't show which way it moves a threshold.", "threshold_shift_of_all_cells_V": {"mean": -0.194, "standard_error": 0.08, "cells": 128, "mean_from_the_stack_with_no_layer": 0.071}, "r2SCAN": {"vacuum_step_hafnia_less_silica_eV": -1.119, "slab_gap_eV": 4.041, "highest_filled_state_shares": {"O": 0.94, "Si": 0.01, "Hf": 0.02, "B": 0.02, "Y": 0.02}, "lowest_empty_state_shares": {"O": 0.4, "Si": 0.0, "Hf": 0.6, "B": 0.0, "Y": 0.0}, "threshold_shift_V": 0.385, "largest_force_left_eV_per_angstrom": 0.114, "dopants": {"B": {"effective_coordination_number": 2.9, "oxygen_bond_angstrom": 1.368, "share_of_its_oxygens_on_Si": 0.17, "share_of_its_oxygens_on_Hf": 0.67}, "Y": {"effective_coordination_number": 4.37, "oxygen_bond_angstrom": 2.195, "share_of_its_oxygens_on_Si": 0.33, "share_of_its_oxygens_on_Hf": 0.67}}, "Si_O_Si_bridges": 42, "oxygens_on_one_Si": 12, "O_O_bonds": 0}, "structure_from_the_learned_potentials": {"cell_angstrom": [10.5, 10.5, 29.0], "elements": "O O Si O O O O O O O Si O O O Si Si O O Si Si O O Si Si O O Si O Si Si O Si Si Si Si Si O Si Si O Si O Si O O O O O Si O O O O O O Si O O O O O O O Si O O Si O O O O O O Hf Hf Hf O O O Hf O O O O O Hf O O O Hf Hf Hf O O O Hf O O O O O Hf O O O O O O O Hf O O O O Hf O Hf O O Hf Hf O O O Hf O O O O O Hf O Hf Hf Hf Hf O Hf O O O Hf O Hf O O B O Y B O Y O B O O Y O O O O O B Y", "tags": "10100010110100101111011010000011100011111111101011110000100000100001011122112221211122111112122221211212212122121111121221112222222111121112222111111111111111111111", "positions_angstrom": [[8.543, 8.877, 10.042], [10.096, 2.97, 6.119], [1.246, 9.86, 11.359], [10.276, 7.886, 8.242], [8.275, 9.634, 7.599], [0.673, 5.413, 7.361], [8.404, 4.6, 10.466], [6.567, 9.819, 5.454], [1.098, 6.259, 9.774], [1.048, 0.418, 12.593], [7.968, 6.648, 6.468], [7.954, 5.516, 13.541], [10.433, 0.871, 7.664], [6.603, 4.826, 8.46], [7.107, 6.437, 12.51], [10.237, 1.318, 6.109], [7.688, 1.863, 16.014], [3.954, 2.293, 11.227], [8.348, 1.451, 12.13], [1.555, 5.019, 10.718], [8.426, 7.992, 5.612], [5.209, 0.309, 10.339], [5.517, 1.795, 10.985], [3.906, 7.888, 8.018], [1.875, 5.54, 12.152], [9.047, 0.356, 5.485], [1.273, 0.52, 8.495], [5.052, 3.951, 6.638], [8.095, 9.594, 5.986], [8.754, 8.41, 8.551], [6.249, 3.105, 10.348], [4.363, 9.456, 10.754], [3.187, 2.704, 9.8], [2.573, 0.771, 5.955], [4.541, 2.48, 7.089], [5.128, 10.182, 6.119], [2.845, 9.676, 11.292], [1.117, 0.462, 14.24], [8.992, 8.868, 11.587], [8.161, 7.67, 12.244], [6.84, 4.606, 10.072], [5.232, 8.76, 11.92], [7.096, 3.28, 16.611], [2.777, 4.249, 9.927], [0.402, 3.866, 10.828], [2.347, 10.496, 7.39], [6.634, 1.468, 12.175], [4.578, 6.407, 7.869], [9.519, 3.501, 10.136], [8.997, 2.07, 10.776], [6.405, 5.751, 11.162], [8.69, 2.055, 13.565], [7.896, 7.128, 8.037], [5.435, 1.147, 6.801], [3.135, 2.264, 6.293], [9.962, 4.317, 7.081], [8.561, 10.317, 12.212], [4.354, 2.448, 8.696], [2.32, 7.533, 7.779], [6.473, 6.124, 6.111], [8.878, 5.3, 6.358], [1.109, 0.936, 5.274], [4.2, 8.483, 9.479], [0.96, 6.769, 8.255], [9.624, 3.639, 8.528], [4.681, 8.892, 7.004], [5.628, 5.337, 7.262], [1.933, 1.814, 9.281], [3.78, 10.468, 5.195], [0.123, 8.706, 11.74], [4.862, 1.225, 14.795], [0.835, 10.144, 9.789], [5.731, 5.672, 21.794], [6.986, 2.17, 23.376], [9.804, 2.461, 15.523], [5.757, 2.031, 19.609], [8.454, 5.674, 21.981], [5.732, 2.17, 21.794], [5.694, 0.421, 23.75], [4.678, 5.72, 15.93], [5.692, 7.427, 23.75], [3.278, 4.024, 16.632], [10.29, 2.125, 17.447], [8.485, 4.119, 16.36], [0.439, 3.922, 23.742], [9.57, 7.422, 22.269], [7.684, 5.363, 19.189], [6.724, 7.724, 19.199], [2.531, 5.928, 19.305], [3.403, 4.133, 18.526], [0.374, 9.235, 19.43], [6.988, 9.169, 23.376], [9.878, 0.409, 20.092], [3.206, 2.173, 21.99], [5.734, 9.167, 21.792], [9.568, 3.922, 22.268], [0.44, 0.422, 23.743], [4.289, 7.39, 20.1], [8.456, 9.171, 21.982], [1.597, 3.648, 19.223], [4.854, 5.572, 18.017], [4.318, 7.425, 22.28], [5.809, 6.978, 13.318], [8.135, 7.42, 23.799], [2.88, 3.922, 23.802], [9.898, 7.35, 20.119], [5.692, 3.924, 23.751], [2.088, 8.182, 19.719], [8.133, 3.922, 23.794], [1.731, 9.171, 23.375], [9.771, 3.838, 20.142], [0.438, 7.422, 23.743], [0.025, 4.216, 14.841], [8.199, 7.118, 16.389], [5.916, 5.816, 19.664], [0.008, 7.131, 14.878], [0.183, 2.141, 19.365], [0.482, 5.666, 21.786], [5.873, 7.376, 15.968], [1.732, 5.67, 23.374], [6.987, 5.672, 23.375], [4.373, 9.4, 17.813], [6.653, 0.32, 19.387], [10.216, 5.934, 17.938], [9.569, 0.423, 22.27], [3.204, 9.175, 21.99], [2.879, 0.423, 23.805], [3.204, 5.674, 21.988], [0.478, 2.17, 21.788], [8.135, 0.421, 23.797], [4.32, 0.423, 22.281], [1.227, 9.198, 17.46], [9.194, 5.617, 15.082], [0.491, 5.392, 19.633], [5.476, 9.257, 19.431], [4.32, 3.925, 22.279], [7.487, 9.141, 15.427], [2.923, 8.963, 16.513], [4.798, 3.982, 20.132], [0.481, 9.167, 21.788], [8.452, 2.171, 21.981], [1.733, 2.172, 23.374], [2.878, 7.422, 23.803], [8.599, 7.013, 18.479], [9.309, 8.911, 18.161], [1.877, 0.761, 19.359], [4.806, 7.841, 12.896], [1.488, 1.962, 14.727], [6.784, 0.608, 14.507], [7.088, 7.921, 15.892], [10.132, 0.32, 14.966], [2.081, 6.446, 14.009], [4.17, 0.394, 20.161], [3.185, 1.03, 19.363], [3.736, 5.012, 14.324], [3.042, 7.065, 16.139], [3.534, 2.874, 14.812], [3.849, 2.037, 18.655], [6.613, 2.986, 18.149], [3.593, 7.834, 13.41], [2.038, 9.784, 14.879], [5.913, 4.038, 15.809], [2.948, 7.19, 19.669], [9.893, 8.912, 16.036]]}, "structure_after_r2SCAN": {"cell_angstrom": [10.5, 10.5, 29.0], "elements": "O O Si O O O O O O O Si O O O Si Si O O Si Si O O Si Si O O Si O Si Si O Si Si Si Si Si O Si Si O Si O Si O O O O O Si O O O O O O Si O O O O O O O Si O O Si O O O O O O Hf Hf Hf O O O Hf O O O O O Hf O O O Hf Hf Hf O O O Hf O O O O O Hf O O O O O O O Hf O O O O Hf O Hf O O Hf Hf O O O Hf O O O O O Hf O Hf Hf Hf Hf O Hf O O O Hf O Hf O O B O Y B O Y O B O O Y O O O O O B Y", "tags": "10100010110100101111011010000011100011111111101011110000100000100001011122112221211122111112122221211212212122121111121221112222222111121112222111111111111111111111", "positions_angstrom": [[8.522, 8.883, 10.033], [10.096, 2.97, 6.119], [1.193, 9.806, 11.298], [10.276, 7.886, 8.242], [8.275, 9.634, 7.599], [0.673, 5.413, 7.361], [8.381, 4.51, 10.49], [6.567, 9.819, 5.454], [1.037, 6.234, 9.763], [0.932, 0.434, 12.44], [7.968, 6.648, 6.468], [7.91, 5.476, 13.556], [10.433, 0.871, 7.664], [6.603, 4.826, 8.46], [7.086, 6.377, 12.506], [10.237, 1.318, 6.109], [7.321, 1.71, 15.643], [3.915, 2.311, 11.222], [8.328, 1.393, 12.032], [1.487, 4.97, 10.668], [8.426, 7.992, 5.612], [5.107, 0.297, 10.324], [5.465, 1.781, 10.945], [3.906, 7.888, 8.018], [1.778, 5.506, 12.096], [9.047, 0.356, 5.485], [1.273, 0.52, 8.495], [5.052, 3.951, 6.638], [8.095, 9.594, 5.986], [8.754, 8.41, 8.551], [6.204, 3.088, 10.326], [4.316, 9.429, 10.772], [3.168, 2.706, 9.783], [2.573, 0.771, 5.955], [4.541, 2.48, 7.089], [5.128, 10.182, 6.119], [2.786, 9.58, 11.298], [0.889, 0.361, 14.089], [8.955, 8.82, 11.577], [8.118, 7.619, 12.207], [6.826, 4.574, 10.066], [5.189, 8.808, 11.989], [6.783, 3.111, 16.31], [2.735, 4.243, 9.882], [0.379, 3.776, 10.805], [2.347, 10.496, 7.39], [6.609, 1.408, 12.086], [4.578, 6.407, 7.869], [9.491, 3.419, 10.115], [8.953, 1.952, 10.634], [6.393, 5.718, 11.145], [8.75, 2.155, 13.346], [7.896, 7.128, 8.037], [5.435, 1.147, 6.801], [3.135, 2.264, 6.293], [9.962, 4.317, 7.081], [8.513, 10.264, 12.198], [4.354, 2.448, 8.696], [2.32, 7.533, 7.779], [6.473, 6.124, 6.111], [8.878, 5.3, 6.358], [1.109, 0.936, 5.274], [4.21, 8.447, 9.498], [0.96, 6.769, 8.255], [9.624, 3.639, 8.528], [4.681, 8.892, 7.004], [5.628, 5.337, 7.262], [1.929, 1.792, 9.292], [3.78, 10.468, 5.195], [0.09, 8.643, 11.721], [4.505, 1.175, 14.391], [0.826, 10.084, 9.733], [5.359, 5.504, 21.506], [6.614, 2.002, 23.087], [9.567, 2.354, 15.292], [5.377, 1.867, 19.304], [8.082, 5.506, 21.692], [5.36, 2.003, 21.505], [5.322, 0.254, 23.462], [4.417, 5.619, 15.712], [5.32, 7.259, 23.461], [2.981, 3.866, 16.324], [9.919, 1.863, 17.23], [8.205, 3.911, 16.169], [0.067, 3.755, 23.453], [9.198, 7.255, 21.98], [7.318, 5.208, 18.876], [6.373, 7.568, 18.994], [2.156, 5.75, 18.986], [3.034, 3.957, 18.214], [0.037, 9.104, 19.176], [6.616, 9.001, 23.087], [9.508, 0.251, 19.846], [2.834, 2.005, 21.701], [5.362, 9.0, 21.504], [9.196, 3.755, 21.979], [0.068, 0.254, 23.454], [3.914, 7.209, 19.808], [8.084, 9.004, 21.693], [1.215, 3.496, 18.908], [4.503, 5.393, 17.772], [3.946, 7.257, 21.991], [5.763, 6.926, 13.275], [7.763, 7.253, 23.51], [2.508, 3.755, 23.513], [9.54, 7.156, 19.832], [5.32, 3.757, 23.462], [1.704, 7.98, 19.475], [7.761, 3.755, 23.506], [1.359, 9.004, 23.087], [9.403, 3.695, 19.85], [0.066, 7.254, 23.454], [-0.086, 4.121, 14.829], [7.867, 7.04, 16.181], [5.557, 5.643, 19.395], [-0.173, 7.087, 14.805], [-0.177, 1.978, 19.115], [0.11, 5.499, 21.497], [5.538, 7.324, 15.878], [1.36, 5.502, 23.086], [6.615, 5.505, 23.087], [4.028, 9.311, 17.591], [6.299, 0.159, 19.134], [9.809, 5.774, 17.583], [9.197, 0.256, 21.981], [2.832, 9.007, 21.701], [2.507, 0.255, 23.516], [2.832, 5.506, 21.7], [0.106, 2.003, 21.499], [7.763, 0.253, 23.508], [3.948, 0.256, 21.992], [0.89, 9.076, 17.233], [9.113, 5.514, 15.161], [0.11, 5.235, 19.308], [5.132, 9.107, 19.201], [3.948, 3.757, 21.99], [7.151, 9.03, 15.189], [2.602, 8.812, 16.321], [4.432, 3.798, 19.843], [0.109, 9.0, 21.499], [8.08, 2.004, 21.693], [1.361, 2.004, 23.085], [2.506, 7.255, 23.514], [8.211, 6.905, 18.249], [8.953, 8.796, 17.946], [1.514, 0.586, 19.114], [4.777, 7.83, 12.934], [1.246, 1.833, 14.64], [6.366, 0.409, 14.233], [6.758, 7.83, 15.696], [9.881, 0.202, 14.728], [1.876, 6.549, 13.872], [3.808, 0.239, 19.884], [2.819, 0.859, 19.079], [3.484, 5.021, 14.096], [2.724, 6.912, 16.021], [3.22, 2.86, 14.427], [3.466, 1.857, 18.353], [6.241, 2.778, 17.827], [3.586, 7.848, 13.5], [1.758, 9.615, 14.656], [5.642, 3.958, 15.535], [2.574, 7.0, 19.384], [9.546, 8.854, 15.835]]}, "run_times": ["melt and quench of 2 cells with the learned potential PET-MAD, 64 runs (164 atoms): 2,114 to 5,485 s each on 4 vCPUs (AMD EPYC, Intel Xeon).", "r²SCAN relaxation, 128 runs (164 atoms): 118 to 1,173 s each on 16 vCPUs (AMD EPYC, Intel Xeon).", "HSE06 single point, 4 runs (164 atoms): 602 to 1,145 s each on 16 vCPUs (Intel Xeon)."]}